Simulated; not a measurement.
{"material": "Hf0.5Zr0.5O2 with Lu on 6.25% of the cation sites and compensating vacancies on 1.56% of the O sites, as a (111) film at -2% biaxial strain", "series": ["Hf0.5Zr0.5O2 with 2 X on cation sites and 1 anion vacancy, in a cell of 32 formula units, as a (111) film at -2% strain: the element X changes", "Hf0.5Zr0.5O2 with 2 Lu on cation sites and 1 anion vacancy, in a cell of 32 formula units, as a (111) film: the strain changes", "Fluorite oxides with 2 Lu on cation sites and 1 anion vacancy, in a cell of 32 formula units, as a (111) film at -2% strain: the host changes"], "method": "Plane-wave PAW DFT in our DFT code, with static nuclei, in a neutral periodic cell of 32 formula units, Hf15Zr15Lu2O63. Structures were searched with the learned potential PET-MAD, which also proposed the steps, and relaxed on r²SCAN+rVV10's forces at the k-point (¼, ¼, ¼). Values in r²SCAN, PBEsol and LDA are each relaxed again in that functional, on its own lattice, and HSE06's are single points on the r²SCAN+rVV10 structures. Energies, gaps and charges are taken on four k-points that include Γ, after a search for lower electronic states, which also tries spin in the main method, and in the others if the gap is narrow. A gap is between the last filled and the first empty level there, a defect's included. The smooth cutoff is centred at 570 eV, or 510 eV in HSE06. The film is a bulk cell with no surfaces, whose plane is held at this strain from the same composition's stress-free polar phase (positive is tensile). It can stretch and shear out of that plane. The polar phase's long axis is a, its polar and spacer layers alternate along b, and its polar axis is c. Space groups are those of the pure oxides. The starting state was tested for a plateau by relaxing its atoms further, towards 0.001 eV/Å, and then its cell if they moved, and any fall of over 0.5 meV per formula unit was kept. The reversed states and any minimum on a route weren't tested so. The cations are in one fixed quasi-random arrangement. Coordinations are Hoppe's effective ones, with their weighted bond lengths. The dopants' and vacancies' sites aren't searched again in the reversed state, so it can differ in energy. Uniform reversal is a climbing elastic band on which the rows of anions along c are held in step, as is the ions' net shift along a and b. The atoms are otherwise free. A barrier is its top over the starting state. That top wasn't tested for a second unstable direction, so a lower way may lie beside it. The polarisation is half the charge that a reversal moves along c, by Berry phases. Those phases, and the images' and the reversed state's energies, are at (¼, ¼, ¼). The steepest slope is the field along c at which the band's own path would run downhill throughout. Nothing is relaxed in a field, so it only estimates the intrinsic coercive field. Real films switch by nuclei and moving walls, at lower fields. The free path holds no atoms, and its barrier depends on the cell's size. It was searched with PET-MAD, on which its way between the saddles rests. The other methods have only the saddle that is highest in the main one.", "known_errors": ["The checks against measurements give mean differences, for r²SCAN+rVV10 unless another method is named. Our marks were set beforehand. A value's is in brackets, and changes between compositions or stresses have to be within 50% of their size, with 80% going the right way.", "The polarisation by the tetragonal route, against spontaneous ones inferred from Y-doped HfO2 films: 12% off on 3 values (mark 20%). This met our marks.", "That polarisation, against √3 times the remanent one of (111) HfO2 films with Ce, Y or Zr: 2.1 times as large on 5 values (mark 20%); the changes are 46% off; 2 of 2 go the right way. This missed our marks. A remanent value counts only the part of a film that is polar and switches.", "The steepest slope of a uniform reversal's energy against its polarisation, on the route where it's least, against the coercive fields along c of (111) HfO2 films with Ce, Y or Zr: 7.7 times as large on 5 values (mark 50%). This missed our marks. Films switch by nuclei and moving walls.", "Barriers have no measured values. Other dopants weren't checked, nor the effects of vacancies or strain.", "VASP's r²SCAN+rVV10 differs by 4% on 22 barriers (of 74 meV per formula unit on average).", "In undoped crystals, on 24 barriers (of 106 meV per formula unit on average), the differences from the RPA are 5% for r²SCAN+rVV10, 7% for r²SCAN, 5% for PBEsol, 9% for LDA and 12% for HSE06.", "The free path is searched twice, the second time harder, and the lower sound one is kept. ", "Our DFT code warns that the Berry phases' mesh is coarse, but 2×2×4 k-points changed 15 polarisations by 0.3% at most.", "Another quasi-random arrangement of the dopants changed 48 uniform barriers by 11% on average, and 37 meV per formula unit at most."], "starting_state": {"r²SCAN+rVV10": {"a_b_c_A": [5.204, 5.016, 5.064], "angles_deg": [88.3, 88.5, 88.7], "volume_per_cation_site_A3": 33.01, "by_element": {"Lu": {"coordination": 6.4, "bond_A": 2.201, "bader_charge_e": 2.2}, "Hf": {"coordination": 6.7, "bond_A": 2.117, "bader_charge_e": 2.72}, "Zr": {"coordination": 6.7, "bond_A": 2.129, "bader_charge_e": 2.68}, "O": {"coordination": 3.4, "bond_A": 2.125, "bader_charge_e": -1.36}}, "mean_anion_shifts_from_fluorite_A": {"tetragonal_along_a": 0.336, "polar_along_c": 0.281, "antipolar_along_c": 0.275}, "mean_stress_in_the_plane_GPa": -8.1}, "gap_eV": {"r²SCAN+rVV10": 3.76, "HSE06": 4.9}}, "uniform_reversal": {"by the tetragonal structure": {"motion": "The threefold oxygens go back through their fluorite sites, and the same layers end polar.", "barrier_meV_per_formula_unit": {"r²SCAN+rVV10": 42.3, "r²SCAN": 40.8, "PBEsol": 39.4, "LDA": 36.7, "HSE06": 35.9}, "polarisation_uC_per_cm2": {"r²SCAN+rVV10": 52.7, "r²SCAN": 51.0, "PBEsol": 53.0, "LDA": 54.7}, "steepest_slope_as_a_field_there_and_back_MV_per_cm": {"r²SCAN+rVV10": [9.0, 8.7], "r²SCAN": [8.8, 8.1], "PBEsol": [9.0, 8.4], "LDA": [8.2, 8.0]}, "reversed_state's_energy_meV_per_formula_unit": {"r²SCAN+rVV10": 12.4, "r²SCAN": 12.7, "PBEsol": 11.6, "LDA": 11.0}, "r²SCAN+rVV10": {"band": "It began as a straight one by the undistorted tetragonal structure, since a band by way of the relaxed tetragonal minimum was higher.", "polarisation_normal_to_the_film_uC_per_cm2": 31.4, "anions'_mean_travel_against_the_cations_A": 0.561, "effective_charge_of_an_anion_over_that_travel_e": -1.97, "images": {"charge_switched_uC_per_cm2": [0.0, 6.3, 13.1, 21.0, 29.8, 39.7, 51.7, 66.1, 78.7, 85.1, 91.6, 98.7, 105.4], "energy_meV_per_formula_unit": [0.0, 5.5, 18.0, 29.2, 32.1, 25.2, 20.2, 33.8, 42.3, 39.5, 30.5, 18.1, 12.4], "largest_force_left_eV_per_A": 0.06}}, "top": {"r²SCAN+rVV10": {"a_b_c_A": [5.215, 5.052, 5.061], "angles_deg": [88.0, 88.4, 88.2], "volume_per_cation_site_A3": 33.28, "by_element": {"Lu": {"coordination": 6.4, "bond_A": 2.201, "bader_charge_e": 2.21}, "Hf": {"coordination": 6.4, "bond_A": 2.115, "bader_charge_e": 2.73}, "Zr": {"bond_A": 2.129, "bader_charge_e": 2.69}, "O": {"coordination": 3.3, "bond_A": 2.127, "bader_charge_e": -1.36}}, "mean_anion_shifts_from_fluorite_A": {"tetragonal_along_a": 0.284, "polar_along_c": -0.132, "antipolar_along_c": -0.109}, "mean_stress_in_the_plane_GPa": -6.0}, "gap_eV": {"r²SCAN+rVV10": 4.16, "HSE06": 5.33}}}, "with the layers changing roles": {"motion": "The spacer layers turn polar as the polar ones turn into spacers. Halfway is the Pbcn structure, or the tetragonal one where the antipolar shift vanishes.", "barrier_meV_per_formula_unit": {"r²SCAN+rVV10": 46.2, "r²SCAN": 45.0, "PBEsol": 44.0, "LDA": 42.0, "HSE06": 40.8}, "polarisation_uC_per_cm2": {"r²SCAN+rVV10": 53.5, "r²SCAN": 51.6, "PBEsol": 53.9, "LDA": 55.9}, "steepest_slope_as_a_field_there_and_back_MV_per_cm": {"r²SCAN+rVV10": [8.9, 8.1], "r²SCAN": [8.8, 7.5], "PBEsol": [8.7, 7.3], "LDA": [8.7, 7.2]}, "reversed_state's_energy_meV_per_formula_unit": {"r²SCAN+rVV10": 17.0, "r²SCAN": 17.5, "PBEsol": 18.1, "LDA": 19.0}, "antipolar_shift_near_halfway_A": {"r²SCAN+rVV10": 0.01, "r²SCAN": 0.03, "PBEsol": 0.0, "LDA": 0.01}, "r²SCAN+rVV10": {"polarisation_normal_to_the_film_uC_per_cm2": 31.9, "anions'_mean_travel_against_the_cations_A": 0.57, "effective_charge_of_an_anion_over_that_travel_e": -1.97, "images": {"charge_switched_uC_per_cm2": [0.0, 8.9, 18.2, 27.2, 35.7, 43.3, 49.6, 56.9, 64.7, 73.0, 80.4, 95.8, 107.1], "energy_meV_per_formula_unit": [0.0, 10.0, 25.9, 31.8, 27.8, 21.5, 19.1, 22.7, 32.5, 42.8, 46.4, 30.5, 17.0], "largest_force_left_eV_per_A": 0.06}}, "top": {"r²SCAN+rVV10": {"a_b_c_A": [5.204, 5.05, 5.066], "angles_deg": [88.0, 88.5, 88.3], "volume_per_cation_site_A3": 33.23, "by_element": {"Lu": {"coordination": 6.6, "bond_A": 2.219, "bader_charge_e": 2.21}, "Hf": {"coordination": 6.4, "bond_A": 2.112, "bader_charge_e": 2.73}, "Zr": {"coordination": 6.4, "bond_A": 2.129, "bader_charge_e": 2.69}, "O": {"coordination": 3.3, "bond_A": 2.126, "bader_charge_e": -1.36}}, "mean_anion_shifts_from_fluorite_A": {"tetragonal_along_a": 0.283, "polar_along_c": -0.138, "antipolar_along_c": 0.124}, "mean_stress_in_the_plane_GPa": -6.4}, "gap_eV": {"r²SCAN+rVV10": 4.1, "HSE06": 5.24}}}, "across the cation planes": {"motion": "The threefold oxygens go on through a plane of cations, by the Pbcm structure. That moves charge the opposite way to the other two routes.", "barrier_meV_per_formula_unit": {"r²SCAN+rVV10": 138.2, "r²SCAN": 151.0, "PBEsol": 141.7, "LDA": 132.2, "HSE06": 167.9}, "polarisation_uC_per_cm2": {"r²SCAN+rVV10": 65.5, "r²SCAN": 66.6, "PBEsol": 65.4, "LDA": 65.6}, "steepest_slope_as_a_field_there_and_back_MV_per_cm": {"r²SCAN+rVV10": [16.2, 14.6], "r²SCAN": [16.9, 15.7], "PBEsol": [16.6, 15.1], "LDA": [17.6, 17.7]}, "reversed_state's_energy_meV_per_formula_unit": {"r²SCAN+rVV10": 9.3, "r²SCAN": 9.5, "PBEsol": 9.2, "LDA": 9.2}, "r²SCAN+rVV10": {"polarisation_normal_to_the_film_uC_per_cm2": 39.0, "anions'_mean_travel_against_the_cations_A": 0.68, "effective_charge_of_an_anion_over_that_travel_e": -2.02, "images": {"charge_switched_uC_per_cm2": [0.0, 6.9, 16.3, 28.9, 45.7, 65.9, 83.9, 100.6, 114.2, 123.8, 131.0], "energy_meV_per_formula_unit": [0.0, 6.9, 32.6, 73.6, 116.8, 138.2, 119.7, 76.5, 36.7, 14.9, 9.3], "largest_force_left_eV_per_A": 0.04}}, "top": {"r²SCAN+rVV10": {"a_b_c_A": [5.238, 4.978, 4.976], "angles_deg": [89.8, 89.1, 88.7], "volume_per_cation_site_A3": 32.43, "by_element": {"Lu": {"coordination": 6.0, "bond_A": 2.209, "bader_charge_e": 2.2}, "Hf": {"coordination": 6.1, "bond_A": 2.101, "bader_charge_e": 2.71}, "Zr": {"coordination": 6.1, "bond_A": 2.115, "bader_charge_e": 2.67}, "O": {"coordination": 3.1, "bond_A": 2.101, "bader_charge_e": -1.35}}, "mean_anion_shifts_from_fluorite_A": {"tetragonal_along_a": 0.365, "polar_along_c": 0.613, "antipolar_along_c": 0.614}, "mean_stress_in_the_plane_GPa": -5.7}, "gap_eV": {"r²SCAN+rVV10": 3.6, "HSE06": 4.68}}}}, "easiest_uniform_route": {"r²SCAN+rVV10": "by the tetragonal structure", "r²SCAN": "by the tetragonal structure", "PBEsol": "by the tetragonal structure", "LDA": "by the tetragonal structure", "HSE06": "by the tetragonal structure"}, "lowest_free_path_found": {"search": "PET-MAD relaxed 14 paths, towards 3 reversed states. The one that was kept, by its r²SCAN+rVV10 top, began as the route across the cation planes, taken by single rows of oxygen. It has 6 high summits in PET-MAD, of which r²SCAN+rVV10 refined 1.", "barrier_meV_per_formula_unit": {"r²SCAN+rVV10": 33.0, "r²SCAN": 33.9, "PBEsol": 31.0, "LDA": 33.1, "HSE06": 35.7}, "PET-MAD": {"deepest_well_on_the_way_under_both_polar_states_meV_per_formula_unit": 14}, "r²SCAN+rVV10": {"barrier_eV_per_cell": 1.06, "barrier_over_the_lowest_uniform_one": 0.78, "rows_of_oxygen_at_the_top": {"under a fifth of the way": 4, "on their way": 4, "over four fifths of the way": 0}}, "top": {"r²SCAN+rVV10": {"a_b_c_A": [5.178, 5.041, 5.092], "angles_deg": [87.8, 88.5, 88.7], "volume_per_cation_site_A3": 33.19, "by_element": {"Lu": {"coordination": 6.3, "bond_A": 2.2, "bader_charge_e": 2.19}, "Hf": {"coordination": 6.6, "bond_A": 2.117, "bader_charge_e": 2.72}, "Zr": {"coordination": 6.6, "bond_A": 2.129, "bader_charge_e": 2.68}, "O": {"coordination": 3.4, "bond_A": 2.124, "bader_charge_e": -1.35}}, "mean_anion_shifts_from_fluorite_A": {"tetragonal_along_a": 0.334, "polar_along_c": 0.416, "antipolar_along_c": 0.416}, "mean_stress_in_the_plane_GPa": -5.6}, "gap_eV": {"r²SCAN+rVV10": 3.83, "HSE06": 4.99}}}, "changes": {"from": "Hf0.5Zr0.5O2 with Lu on 6.25% of the cation sites and compensating vacancies on 1.56% of the O sites, as a (111) film at 0% biaxial strain", "the barrier to uniform reversal by the tetragonal structure, in meV per formula unit": {"methods_agree_on_the_sign": "yes", "note": "In the other case the band may not take the lowest way."}, "the barrier to uniform reversal with the layers changing roles, in meV per formula unit": {"r²SCAN+rVV10": -3.8, "r²SCAN": -4.5, "PBEsol": -4.0, "LDA": -3.2, "HSE06": -7.2, "methods_agree_on_the_sign": "yes"}, "the barrier to uniform reversal across the cation planes, in meV per formula unit": {"r²SCAN+rVV10": -15.1, "r²SCAN": -13.0, "PBEsol": -12.9, "LDA": -22.2, "HSE06": -13.1, "methods_agree_on_the_sign": "yes"}, "the barrier on the lowest free path found, in meV per formula unit": {"r²SCAN+rVV10": -9.7, "r²SCAN": -9.2, "PBEsol": -9.8, "LDA": -3.7, "HSE06": -6.1, "methods_agree_on_the_sign": "yes", "note": "The two paths lead to different reversed states, by different routes, which the methods can rank differently. The two paths differ in kind, as only one has its rows in step at its top."}, "the polarisation that reverses by the tetragonal structure, in μC/cm²": {"r²SCAN+rVV10": 3.2, "r²SCAN": 3.2, "PBEsol": 2.9, "LDA": 2.8, "methods_agree_on_the_sign": "yes"}, "the polarisation that reverses across the cation planes, in μC/cm²": {"r²SCAN+rVV10": -1.0, "r²SCAN": -1.0, "PBEsol": -0.9, "LDA": -0.7, "methods_agree_on_the_sign": "yes"}}, "r²SCAN+rVV10_structure_at_the_top_by_the_tetragonal_structure": {"cell_A": [[10.427, 0.203, 0.151], [0.126, 10.102, 0.151], [0.126, 0.203, 10.118]], "fractional_positions": {"Lu": "0.9874 0.0058 0.0270; 0.2520 0.5099 0.2858", "Hf": "0.9883 0.0073 0.5292; 0.0049 0.2500 0.7787; 0.9894 0.5037 0.5260; 0.0097 0.7476 0.2744; 0.2388 0.2463 0.5308; 0.2384 0.7428 0.5298; 0.5097 0.2380 0.2814; 0.4958 0.2477 0.7715; 0.5110 0.5126 0.0114; 0.4898 0.4996 0.5187; 0.5079 0.7382 0.2765; 0.7611 0.0178 0.7815; 0.7353 0.2517 0.0336; 0.7429 0.2512 0.5330; 0.7415 0.7578 0.0287", "Zr": "0.0113 0.2457 0.2767; 0.9938 0.5072 0.0304; 0.0082 0.7463 0.7801; 0.2581 0.0053 0.2784; 0.2576 0.0003 0.7765; 0.2354 0.2339 0.0141; 0.2603 0.5059 0.7842; 0.2445 0.7512 0.0312; 0.4975 0.0020 0.0179; 0.4890 0.0017 0.5212; 0.4999 0.7474 0.7642; 0.7649 0.0096 0.2833; 0.7624 0.5076 0.2817; 0.7638 0.5167 0.7806; 0.7465 0.7540 0.5267", "O": "0.1393 0.1180 0.1503; 0.1073 0.1102 0.3990; 0.1408 0.1099 0.6468; 0.1135 0.1209 0.8969; 0.1129 0.3687 0.1306; 0.1582 0.3516 0.3836; 0.0830 0.3560 0.6255; 0.1580 0.3581 0.8713; 0.1400 0.6216 0.1477; 0.1063 0.6192 0.4058; 0.1443 0.6092 0.6520; 0.1122 0.6147 0.9015; 0.0939 0.8606 0.1332; 0.1702 0.8546 0.3755; 0.0839 0.8563 0.6239; 0.1607 0.8561 0.8758; 0.3880 0.1573 0.1456; 0.3567 0.1343 0.4012; 0.3928 0.1286 0.6510; 0.3579 0.1247 0.8944; 0.4137 0.3881 0.3728; 0.3385 0.3798 0.6365; 0.4012 0.3783 0.9076; 0.3978 0.6180 0.1474; 0.3621 0.6410 0.4037; 0.3945 0.6243 0.6500; 0.3632 0.6297 0.8987; 0.3367 0.8994 0.1213; 0.4205 0.8962 0.3676; 0.3377 0.8800 0.6277; 0.4107 0.8858 0.8770; 0.6390 0.1112 0.1508; 0.6130 0.1121 0.4041; 0.6399 0.1214 0.6537; 0.6046 0.1404 0.9031; 0.5716 0.3594 0.1306; 0.6643 0.3550 0.3757; 0.5853 0.3622 0.6305; 0.6559 0.3884 0.8921; 0.6482 0.6136 0.1460; 0.6091 0.6101 0.3996; 0.6450 0.6194 0.6488; 0.6134 0.6407 0.8981; 0.5786 0.8505 0.1227; 0.6654 0.8523 0.3669; 0.5872 0.8609 0.6229; 0.6558 0.8888 0.8893; 0.8846 0.1464 0.1530; 0.8595 0.1388 0.4034; 0.8942 0.1427 0.6494; 0.8512 0.1511 0.8958; 0.8375 0.3953 0.1248; 0.9156 0.3943 0.3771; 0.8321 0.3974 0.6270; 0.9174 0.4013 0.8749; 0.8955 0.6392 0.1501; 0.8578 0.6357 0.3988; 0.8971 0.6411 0.6475; 0.8593 0.6432 0.9010; 0.8320 0.8915 0.1315; 0.9177 0.8930 0.3798; 0.8274 0.9052 0.6213; 0.9086 0.8964 0.8667"}}, "run_times": ["tighter r²SCAN+rVV10 relaxations of the phases in our DFT code, 5 runs (95 atoms): 57 to 176 s each on 8 vCPUs (AMD EPYC 9755, Intel Xeon).", "one route's r²SCAN+rVV10 relaxations and elastic bands in our DFT code, with starts and steps from PET-MAD, 4 runs (95 atoms): 617 to 1,518 s each on 8 vCPUs (AMD EPYC 9755).", "a search for paths with PET-MAD, and its r²SCAN+rVV10 saddles in our DFT code, 2 runs (95 atoms): 737 to 1,270 s each on 16 vCPUs (Intel Xeon 6975P-C).", "r²SCAN+rVV10 single points in our DFT code, with a search for lower electronic states and Bader charges (95 atoms): 1,887 s on 8 vCPUs (AMD EPYC 9755).", "the phases, bands and saddle relaxed again in r²SCAN, in our DFT code, with steps from PET-MAD (95 atoms): 1,649 s on 8 vCPUs (AMD EPYC 9755).", "tighter r²SCAN relaxations of the phases in our DFT code (95 atoms): 232 s on 8 vCPUs (AMD EPYC 9755).", "r²SCAN single points in our DFT code, with a search for lower electronic states (95 atoms): 783 s on 8 vCPUs (AMD EPYC 9755).", "the phases, bands and saddle relaxed again in PBEsol, in our DFT code, with steps from PET-MAD (95 atoms): 1,474 s on 8 vCPUs (AMD EPYC 9755).", "tighter PBEsol relaxations of the phases in our DFT code (95 atoms): 186 s on 8 vCPUs (AMD EPYC 9755).", "PBEsol single points in our DFT code, with a search for lower electronic states (95 atoms): 175 s on 8 vCPUs (AMD EPYC 9755).", "the phases, bands and saddle relaxed again in LDA, in our DFT code, with steps from PET-MAD (95 atoms): 2,273 s on 8 vCPUs (AMD EPYC 9755).", "tighter LDA relaxations of the phases in our DFT code (95 atoms): 200 s on 8 vCPUs (AMD EPYC 9755).", "LDA single points in our DFT code, with a search for lower electronic states (95 atoms): 224 s on 8 vCPUs (AMD EPYC 9755).", "HSE06 single points in our DFT code, with a search for lower electronic states (95 atoms): 67 s on one H100.", "r²SCAN+rVV10 single points in our DFT code, with a search for lower electronic states and Berry phases (95 atoms): 2,603 s on 8 vCPUs (AMD EPYC 9755).", "r²SCAN single points in our DFT code, with a search for lower electronic states and Berry phases (95 atoms): 1,957 s on 8 vCPUs (AMD EPYC 9755).", "PBEsol single points in our DFT code, with a search for lower electronic states and Berry phases (95 atoms): 701 s on 8 vCPUs (Intel Xeon 6975P-C).", "LDA single points in our DFT code, with a search for lower electronic states and Berry phases (95 atoms): 794 s on 8 vCPUs (AMD EPYC 9755)."]}